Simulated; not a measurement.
{"series": "The ions of CoX2, in the gas", "what_changes": "the ligand X", "about": "These values are gathered from the members' own records, and the series may have further members that aren't given here. A pair of members is compared in the methods that have both. The methods disagree on it if two put it in opposite orders, each by more than any stated margin, and it's otherwise too close to tell if one is within that margin. Signs are counted likewise. A percentage is null where the mean size is within the margin. Agreement between methods doesn't show that they're right.", "quantities": [{"quantity": "the vertical ionisation energy, in eV", "methods_and_checks": ["Single points in PySCF, in a triple-zeta basis with diffuse functions (quadruple zeta for CCSD(T)), on ωB97X-D3(BJ) structures, with a shared spin–orbit shift and, unless the value is vertical, zero-point energy. A member may never have been made. The check that follows covers only the members that are marked as within it. On 24 measured vertical ionisation energies of transition metals' compounds (d⁰ and d¹⁰ halides and oxides, metallocenes and two carbonyls), ωB97M-V is off by a mean of 0.22 eV (2.3%), which passes the limit of 5% that was set beforehand, as do its trends."], "members": [{"member": "CoCp2 (X = Cp)", "note": "It's within the check. The double hybrid lies 0.76 eV outside the other functionals' range for this value. Either side may be wrong, as where one determinant describes a species badly. The quartet of CoCp2 lies too close to its doublet to be sure of its spin.", "ωB97M-V": 5.74, "PBE0-D3(BJ)": 5.68, "r²SCAN-D4": 5.44, "B2GP-PLYP-D3(BJ)": 4.68}, {"member": "Co(MeCp)2 (X = MeCp, methylcyclopentadienyl)", "note": "It's within the check. The double hybrid lies 0.77 eV outside the other functionals' range for this value. Either side may be wrong, as where one determinant describes a species badly.", "ωB97M-V": 5.52, "PBE0-D3(BJ)": 5.45, "r²SCAN-D4": 5.22, "B2GP-PLYP-D3(BJ)": 4.45}, {"member": "Co(EtCp)2 (X = EtCp, ethylcyclopentadienyl)", "note": "It's within the check. The double hybrid lies 0.76 eV outside the other functionals' range for this value. Either side may be wrong, as where one determinant describes a species badly.", "ωB97M-V": 5.49, "PBE0-D3(BJ)": 5.42, "r²SCAN-D4": 5.19, "B2GP-PLYP-D3(BJ)": 4.43}, {"member": "CoH2 (X = H)", "note": "The run of CoH2⁺ at the neutral's structure with spin–orbit coupling didn't converge in its own spin, so its values lack that shift.", "ωB97M-V": 10.13, "PBE0-D3(BJ)": 9.89, "r²SCAN-D4": 9.84, "B2GP-PLYP-D3(BJ)": 9.99, "CCSD(T)": 10.06}, {"member": "CoMe2 (X = Me)", "note": "In ωB97M-V, CoMe2⁺ at the neutral's structure is a mixture of spins (⟨S²⟩ is 2.74, against 2.00 for a pure triplet), and no energy is corrected for that. The lowest state of CoMe2⁺ at the neutral's structure differs from the neutral's by more than one electron's orbital, so a spectrum's first strong band may be another's.", "ωB97M-V": 8.8, "PBE0-D3(BJ)": 8.5, "r²SCAN-D4": 8.4, "B2GP-PLYP-D3(BJ)": 8.65, "CCSD(T)": 8.72}, {"member": "CoF2 (X = F)", "ωB97M-V": 11.48, "PBE0-D3(BJ)": 11.25, "r²SCAN-D4": 10.7, "B2GP-PLYP-D3(BJ)": 11.58, "CCSD(T)": 11.43}, {"member": "CoCl2 (X = Cl)", "ωB97M-V": 10.92, "PBE0-D3(BJ)": 10.46, "r²SCAN-D4": 10.01, "B2GP-PLYP-D3(BJ)": 10.7, "CCSD(T)": 10.7}, {"member": "CoBr2 (X = Br)", "ωB97M-V": 10.51, "PBE0-D3(BJ)": 10.01, "r²SCAN-D4": 9.56, "B2GP-PLYP-D3(BJ)": 10.08, "CCSD(T)": 10.22}, {"member": "CoI2 (X = I)", "ωB97M-V": 9.7, "PBE0-D3(BJ)": 9.26, "r²SCAN-D4": 8.84, "B2GP-PLYP-D3(BJ)": 9.01, "CCSD(T)": 9.45}, {"member": "Co(NH2)2 (X = NH2, amido)", "note": "In ωB97M-V, Co(NH2)2⁺ at the neutral's structure is a mixture of spins (⟨S²⟩ is 2.72, against 2.00 for a pure triplet), and no energy is corrected for that.", "ωB97M-V": 8.34, "PBE0-D3(BJ)": 8.1, "r²SCAN-D4": 7.81, "B2GP-PLYP-D3(BJ)": 8.46, "CCSD(T)": 8.27}, {"member": "Co(NMe2)2 (X = NMe2, dimethylamido)", "note": "In ωB97M-V, Co(NMe2)2⁺ at the neutral's structure is a mixture of spins (⟨S²⟩ is 2.79, against 2.00 for a pure triplet), and no energy is corrected for that.", "ωB97M-V": 7.0, "PBE0-D3(BJ)": 6.78, "r²SCAN-D4": 6.46, "B2GP-PLYP-D3(BJ)": 7.15, "CCSD(T)": 6.98}, {"member": "Co(OH)2 (X = OH, hydroxo)", "ωB97M-V": 9.87, "PBE0-D3(BJ)": 9.52, "r²SCAN-D4": 9.2, "B2GP-PLYP-D3(BJ)": 9.76, "CCSD(T)": 9.82}, {"member": "Co(OMe)2 (X = OMe, methoxo)", "note": "In CCSD(T), Co(OMe)2⁺ at the neutral's structure slid away from the electronic state that it started in.", "ωB97M-V": 8.96, "PBE0-D3(BJ)": 8.51, "r²SCAN-D4": 8.17, "B2GP-PLYP-D3(BJ)": 8.87, "CCSD(T)": 8.9}, {"member": "Co(O2CH)2 (X = O2CH, formato)", "ωB97M-V": 10.42, "PBE0-D3(BJ)": 10.06, "r²SCAN-D4": 9.56, "B2GP-PLYP-D3(BJ)": 10.57, "CCSD(T)": 10.41}, {"member": "Co(OAc)2 (X = OAc, acetato)", "note": "In ωB97M-V, Co(OAc)2⁺ at the neutral's structure slid away from the electronic state that it started in.", "ωB97M-V": 9.73, "PBE0-D3(BJ)": 9.34, "r²SCAN-D4": 8.83, "B2GP-PLYP-D3(BJ)": 9.85}, {"member": "Co(acac)2 (X = acac, acetylacetonato)", "note": "In ωB97M-V, Co(acac)2⁺ at the neutral's structure is a mixture of spins (⟨S²⟩ is 2.89, against 2.00 for a pure triplet), and no energy is corrected for that.", "ωB97M-V": 8.32, "PBE0-D3(BJ)": 7.98, "r²SCAN-D4": 7.51, "B2GP-PLYP-D3(BJ)": 8.45}, {"member": "Co(iPr-amd)2 (X = iPr-amd, N,N'-diisopropylacetamidinato)", "note": "The lowest state of Co(iPr-amd)2⁺ at the neutral's structure differs from the neutral's by more than one electron's orbital, so a spectrum's first strong band may be another's.", "ωB97M-V": 6.86, "PBE0-D3(BJ)": 6.43, "r²SCAN-D4": 6.08, "B2GP-PLYP-D3(BJ)": 6.95}], "agreement": {"margin": 0.05, "all methods": {"on_each_member's_sign": {"agree": 17, "disagree": 0}, "on_each_pair's_order": {"agree": 128, "disagree": 5, "too_close_to_tell": 3}}, "PBE0-D3(BJ) against ωB97M-V": {"on_each_member's_sign": {"agree": 17, "disagree": 0}, "on_each_pair's_order": {"agree": 131, "disagree": 0, "too_close_to_tell": 5}, "mean_difference": -0.303, "mean_absolute_difference_as_percent_of_the_mean_size": 3.5, "mean_absolute_difference_in_changes_between_members_as_percent_of_their_mean_size": 7.3}, "r²SCAN-D4 against ωB97M-V": {"on_each_member's_sign": {"agree": 17, "disagree": 0}, "on_each_pair's_order": {"agree": 129, "disagree": 3, "too_close_to_tell": 4}, "mean_difference": -0.645, "mean_absolute_difference_as_percent_of_the_mean_size": 7.4, "mean_absolute_difference_in_changes_between_members_as_percent_of_their_mean_size": 12.6}, "B2GP-PLYP-D3(BJ) against ωB97M-V": {"on_each_member's_sign": {"agree": 17, "disagree": 0}, "on_each_pair's_order": {"agree": 131, "disagree": 2, "too_close_to_tell": 3}, "mean_difference": -0.245, "mean_absolute_difference_as_percent_of_the_mean_size": 4.0, "mean_absolute_difference_in_changes_between_members_as_percent_of_their_mean_size": 21.6}, "CCSD(T) against ωB97M-V": {"on_each_member's_sign": {"agree": 11, "disagree": 0}, "on_each_pair's_order": {"agree": 54, "disagree": 1}, "mean_difference": -0.106, "mean_absolute_difference_as_percent_of_the_mean_size": 1.1, "mean_absolute_difference_in_changes_between_members_as_percent_of_their_mean_size": 7.0}}}, {"quantity": "the adiabatic ionisation energy, in eV", "methods_and_checks": ["Single points in PySCF, in a triple-zeta basis with diffuse functions (quadruple zeta for CCSD(T)), on ωB97X-D3(BJ) structures, with a shared spin–orbit shift and, unless the value is vertical, zero-point energy. A member may never have been made. Each ion has the lowest form that any start reached. Other isomers weren't searched for, and may lie lower. The check that follows covers only the members that are marked as within it. On 23 measured adiabatic ionisation energies of transition metals' compounds (small oxides, carbonyls, Cp compounds and three monofluorides), ωB97M-V is off by a mean of 0.22 eV (2.9%), which passes the limit of 5% that was set beforehand, as do its trends."], "members": [{"member": "CoCp2 (X = Cp)", "note": "It's within the check. The double hybrid lies 0.88 eV outside the other functionals' range for this value. Either side may be wrong, as where one determinant describes a species badly. The quartet of CoCp2 lies too close to its doublet to be sure of its spin.", "ωB97M-V": 5.57, "PBE0-D3(BJ)": 5.49, "r²SCAN-D4": 5.25, "B2GP-PLYP-D3(BJ)": 4.36}, {"member": "Co(MeCp)2 (X = MeCp, methylcyclopentadienyl)", "note": "It's within the check. The double hybrid lies 0.88 eV outside the other functionals' range for this value. Either side may be wrong, as where one determinant describes a species badly.", "ωB97M-V": 5.34, "PBE0-D3(BJ)": 5.25, "r²SCAN-D4": 5.02, "B2GP-PLYP-D3(BJ)": 4.14}, {"member": "Co(EtCp)2 (X = EtCp, ethylcyclopentadienyl)", "note": "It's within the check. The double hybrid lies 0.89 eV outside the other functionals' range for this value. Either side may be wrong, as where one determinant describes a species badly.", "ωB97M-V": 5.3, "PBE0-D3(BJ)": 5.19, "r²SCAN-D4": 4.96, "B2GP-PLYP-D3(BJ)": 4.07}, {"member": "CoH2 (X = H)", "note": "CoH2⁺ has 1 new H–H contact at a bonding distance (0.79 Å). So this value isn't comparable with an intact ion's.", "ωB97M-V": 7.32, "PBE0-D3(BJ)": 7.43, "r²SCAN-D4": 7.53, "B2GP-PLYP-D3(BJ)": 7.08, "CCSD(T)": 7.47}, {"member": "CoMe2 (X = Me)", "note": "In the reference determinant of B2GP-PLYP-D3(BJ), CoMe2⁺ is a mixture of spins (⟨S²⟩ is 2.37, against 2.00 for a pure triplet), which makes B2GP-PLYP-D3(BJ) less sure.", "ωB97M-V": 7.77, "PBE0-D3(BJ)": 7.68, "r²SCAN-D4": 7.4, "B2GP-PLYP-D3(BJ)": 7.8, "CCSD(T)": 7.66}, {"member": "CoF2 (X = F)", "ωB97M-V": 11.25, "PBE0-D3(BJ)": 11.02, "r²SCAN-D4": 10.52, "B2GP-PLYP-D3(BJ)": 11.34, "CCSD(T)": 11.16}, {"member": "CoCl2 (X = Cl)", "ωB97M-V": 10.82, "PBE0-D3(BJ)": 10.39, "r²SCAN-D4": 9.96, "B2GP-PLYP-D3(BJ)": 10.62, "CCSD(T)": 10.61}, {"member": "CoBr2 (X = Br)", "note": "The triplet of CoBr2⁺ lies too close to its quintet to be sure of its spin.", "ωB97M-V": 10.45, "PBE0-D3(BJ)": 9.96, "r²SCAN-D4": 9.53, "B2GP-PLYP-D3(BJ)": 10.04, "CCSD(T)": 10.18}, {"member": "CoI2 (X = I)", "note": "The methods disagree on the spin of CoI2⁺: the triplet is lower in ωB97M-V, by up to 0.15 eV. The relaxed CoI2⁺ is taken as the quintet in every method.", "ωB97M-V": 9.69, "PBE0-D3(BJ)": 9.25, "r²SCAN-D4": 8.83, "B2GP-PLYP-D3(BJ)": 9.0, "CCSD(T)": 9.44}, {"member": "Co(NH2)2 (X = NH2, amido)", "ωB97M-V": 8.14, "PBE0-D3(BJ)": 7.91, "r²SCAN-D4": 7.58, "B2GP-PLYP-D3(BJ)": 7.76, "CCSD(T)": 8.19}, {"member": "Co(NMe2)2 (X = NMe2, dimethylamido)", "note": "The triplet of Co(NMe2)2⁺ lies too close to its quintet to be sure of its spin.", "ωB97M-V": 6.84, "PBE0-D3(BJ)": 6.62, "r²SCAN-D4": 6.33, "B2GP-PLYP-D3(BJ)": 6.39, "CCSD(T)": 6.88}, {"member": "Co(OH)2 (X = OH, hydroxo)", "ωB97M-V": 9.49, "PBE0-D3(BJ)": 9.17, "r²SCAN-D4": 8.87, "B2GP-PLYP-D3(BJ)": 9.43, "CCSD(T)": 9.39}, {"member": "Co(OMe)2 (X = OMe, methoxo)", "ωB97M-V": 8.69, "PBE0-D3(BJ)": 8.29, "r²SCAN-D4": 7.97, "B2GP-PLYP-D3(BJ)": 8.45, "CCSD(T)": 8.53}, {"member": "Co(O2CH)2 (X = O2CH, formato)", "note": "In the reference determinant of B2GP-PLYP-D3(BJ), Co(O2CH)2⁺ is a mixture of spins (⟨S²⟩ is 2.16, against 2.00 for a pure triplet), which makes B2GP-PLYP-D3(BJ) less sure.", "ωB97M-V": 9.64, "PBE0-D3(BJ)": 9.36, "r²SCAN-D4": 8.78, "B2GP-PLYP-D3(BJ)": 9.67, "CCSD(T)": 9.53}, {"member": "Co(OAc)2 (X = OAc, acetato)", "note": "In B2GP-PLYP-D3(BJ), Co(OAc)2⁺ slid away from the electronic state that it started in.", "ωB97M-V": 8.85, "PBE0-D3(BJ)": 8.54, "r²SCAN-D4": 7.96, "B2GP-PLYP-D3(BJ)": 8.86}, {"member": "Co(acac)2 (X = acac, acetylacetonato)", "ωB97M-V": 7.75, "PBE0-D3(BJ)": 7.4, "r²SCAN-D4": 6.88, "B2GP-PLYP-D3(BJ)": 7.84}, {"member": "Co(iPr-amd)2 (X = iPr-amd, N,N'-diisopropylacetamidinato)", "ωB97M-V": 6.62, "PBE0-D3(BJ)": 6.39, "r²SCAN-D4": 5.9, "B2GP-PLYP-D3(BJ)": 6.5}], "agreement": {"margin": 0.05, "all methods": {"on_each_member's_sign": {"agree": 17, "disagree": 0}, "on_each_pair's_order": {"agree": 124, "disagree": 6, "too_close_to_tell": 6}}, "PBE0-D3(BJ) against ωB97M-V": {"on_each_member's_sign": {"agree": 17, "disagree": 0}, "on_each_pair's_order": {"agree": 132, "disagree": 0, "too_close_to_tell": 4}, "mean_difference": -0.246, "mean_absolute_difference_as_percent_of_the_mean_size": 3.2, "mean_absolute_difference_in_changes_between_members_as_percent_of_their_mean_size": 8.2}, "r²SCAN-D4 against ωB97M-V": {"on_each_member's_sign": {"agree": 17, "disagree": 0}, "on_each_pair's_order": {"agree": 127, "disagree": 3, "too_close_to_tell": 6}, "mean_difference": -0.604, "mean_absolute_difference_as_percent_of_the_mean_size": 7.7, "mean_absolute_difference_in_changes_between_members_as_percent_of_their_mean_size": 14.8}, "B2GP-PLYP-D3(BJ) against ωB97M-V": {"on_each_member's_sign": {"agree": 17, "disagree": 0}, "on_each_pair's_order": {"agree": 129, "disagree": 3, "too_close_to_tell": 4}, "mean_difference": -0.364, "mean_absolute_difference_as_percent_of_the_mean_size": 4.8, "mean_absolute_difference_in_changes_between_members_as_percent_of_their_mean_size": 22.5}, "CCSD(T) against ωB97M-V": {"on_each_member's_sign": {"agree": 11, "disagree": 0}, "on_each_pair's_order": {"agree": 53, "disagree": 0, "too_close_to_tell": 2}, "mean_difference": -0.0964, "mean_absolute_difference_as_percent_of_the_mean_size": 1.5, "mean_absolute_difference_in_changes_between_members_as_percent_of_their_mean_size": 8.7}}}, {"quantity": "the adiabatic electron affinity, in eV", "methods_and_checks": ["Single points in PySCF, in a triple-zeta basis with diffuse functions (quadruple zeta for CCSD(T)), on ωB97X-D3(BJ) structures, with a shared spin–orbit shift and, unless the value is vertical, zero-point energy. A member may never have been made. Each ion has the lowest form that any start reached. Other isomers weren't searched for, and may lie lower. The check that follows covers only the members that are marked as within it. On 36 measured adiabatic electron affinities of transition metals' compounds (mostly oxides and carbonyls, with only two halides), ωB97M-V is off by a mean of 0.20 eV (9.8%), which passes the limit of 12% that was set beforehand, as do its trends."], "members": [{"member": "CoCp2 (X = Cp)", "note": "The quartet of CoCp2 lies too close to its doublet to be sure of its spin.", "ωB97M-V": 0.84, "PBE0-D3(BJ)": 0.76, "r²SCAN-D4": 0.53, "B2GP-PLYP-D3(BJ)": 0.86}, {"member": "Co(MeCp)2 (X = MeCp, methylcyclopentadienyl)", "ωB97M-V": 0.75, "PBE0-D3(BJ)": 0.67, "r²SCAN-D4": 0.44, "B2GP-PLYP-D3(BJ)": 0.73}, {"member": "Co(EtCp)2 (X = EtCp, ethylcyclopentadienyl)", "ωB97M-V": 0.8, "PBE0-D3(BJ)": 0.71, "r²SCAN-D4": 0.49, "B2GP-PLYP-D3(BJ)": 0.78}, {"member": "CoH2 (X = H)", "ωB97M-V": 1.46, "PBE0-D3(BJ)": 1.36, "r²SCAN-D4": 1.66, "B2GP-PLYP-D3(BJ)": 1.57, "CCSD(T)": 1.37}, {"member": "CoMe2 (X = Me)", "note": "In the reference determinant of B2GP-PLYP-D3(BJ), CoMe2⁻ is a mixture of spins (⟨S²⟩ is 2.65, against 2.00 for a pure triplet), which makes B2GP-PLYP-D3(BJ) less sure.", "ωB97M-V": 1.4, "PBE0-D3(BJ)": 1.3, "r²SCAN-D4": 1.53, "B2GP-PLYP-D3(BJ)": 0.98, "CCSD(T)": 1.47}, {"member": "CoF2 (X = F)", "note": "In the reference determinant of CCSD(T), CoF2⁻ is a mixture of spins (⟨S²⟩ is 2.35, against 2.00 for a pure triplet), which makes CCSD(T) and B2GP-PLYP-D3(BJ) less sure.", "ωB97M-V": 1.95, "PBE0-D3(BJ)": 1.83, "r²SCAN-D4": 2.1, "B2GP-PLYP-D3(BJ)": 1.67, "CCSD(T)": 1.89}, {"member": "CoCl2 (X = Cl)", "note": "In the reference determinant of B2GP-PLYP-D3(BJ), CoCl2⁻ is a mixture of spins (⟨S²⟩ is 2.17, against 2.00 for a pure triplet), which makes B2GP-PLYP-D3(BJ) less sure.", "ωB97M-V": 2.53, "PBE0-D3(BJ)": 2.42, "r²SCAN-D4": 2.52, "B2GP-PLYP-D3(BJ)": 2.69, "CCSD(T)": 2.48}, {"member": "CoBr2 (X = Br)", "ωB97M-V": 2.67, "PBE0-D3(BJ)": 2.54, "r²SCAN-D4": 2.61, "B2GP-PLYP-D3(BJ)": 2.91, "CCSD(T)": 2.62}, {"member": "CoI2 (X = I)", "ωB97M-V": 2.92, "PBE0-D3(BJ)": 2.74, "r²SCAN-D4": 2.75, "B2GP-PLYP-D3(BJ)": 3.14, "CCSD(T)": 2.81}, {"member": "Co(NH2)2 (X = NH2, amido)", "note": "In the reference determinant of CCSD(T), Co(NH2)2⁻ is a mixture of spins (⟨S²⟩ is 2.35, against 2.00 for a pure triplet), which makes CCSD(T) and B2GP-PLYP-D3(BJ) less sure.", "ωB97M-V": 0.98, "PBE0-D3(BJ)": 0.83, "r²SCAN-D4": 1.02, "B2GP-PLYP-D3(BJ)": 0.64, "CCSD(T)": 1.0}, {"member": "Co(NMe2)2 (X = NMe2, dimethylamido)", "note": "In the reference determinant of CCSD(T), Co(NMe2)2⁻ is a mixture of spins (⟨S²⟩ is 2.18, against 2.00 for a pure triplet), which makes CCSD(T) and B2GP-PLYP-D3(BJ) less sure.", "ωB97M-V": 1.16, "PBE0-D3(BJ)": 0.96, "r²SCAN-D4": 1.1, "B2GP-PLYP-D3(BJ)": 1.0, "CCSD(T)": 1.17}, {"member": "Co(OH)2 (X = OH, hydroxo)", "note": "In the reference determinant of CCSD(T), Co(OH)2⁻ is a mixture of spins (⟨S²⟩ is 2.36, against 2.00 for a pure triplet), which makes CCSD(T) and B2GP-PLYP-D3(BJ) less sure.", "ωB97M-V": 1.29, "PBE0-D3(BJ)": 1.25, "r²SCAN-D4": 1.37, "B2GP-PLYP-D3(BJ)": 1.06, "CCSD(T)": 1.31}, {"member": "Co(OMe)2 (X = OMe, methoxo)", "note": "In the reference determinant of CCSD(T), Co(OMe)2⁻ is a mixture of spins (⟨S²⟩ is 2.28, against 2.00 for a pure triplet), which makes CCSD(T) and B2GP-PLYP-D3(BJ) less sure.", "ωB97M-V": 1.22, "PBE0-D3(BJ)": 1.16, "r²SCAN-D4": 1.2, "B2GP-PLYP-D3(BJ)": 1.02, "CCSD(T)": 1.18}, {"member": "Co(O2CH)2 (X = O2CH, formato)", "note": "Co(O2CH)2⁻ has 2 stretched or broken Co–O bonds (3.07 Å). So this value isn't comparable with an intact ion's. In the reference determinant of B2GP-PLYP-D3(BJ), Co(O2CH)2⁻ is a mixture of spins (⟨S²⟩ is 2.36, against 2.00 for a pure triplet), which makes B2GP-PLYP-D3(BJ) less sure.", "ωB97M-V": 1.42, "PBE0-D3(BJ)": 1.4, "r²SCAN-D4": 1.54, "B2GP-PLYP-D3(BJ)": 1.4, "CCSD(T)": 1.34}, {"member": "Co(OAc)2 (X = OAc, acetato)", "note": "Co(OAc)2⁻ has 2 stretched or broken Co–O bonds (2.91 Å). So this value isn't comparable with an intact ion's. In the reference determinant of B2GP-PLYP-D3(BJ), Co(OAc)2⁻ is a mixture of spins (⟨S²⟩ is 2.39, against 2.00 for a pure triplet), which makes B2GP-PLYP-D3(BJ) less sure.", "ωB97M-V": 1.04, "PBE0-D3(BJ)": 0.99, "r²SCAN-D4": 1.14, "B2GP-PLYP-D3(BJ)": 0.99}, {"member": "Co(acac)2 (X = acac, acetylacetonato)", "note": "The methods disagree on the spin of Co(acac)2⁻: the quintet is lower in B2GP-PLYP-D3(BJ), by up to 0.75 eV. The relaxed Co(acac)2⁻ is taken as the triplet in every method. The methods disagree on the spin of Co(acac)2⁻: the singlet is lower in B2GP-PLYP-D3(BJ), by up to 1.13 eV. The relaxed Co(acac)2⁻ is taken as the triplet in every method. Its own record has more doubts.", "ωB97M-V": 0.07, "PBE0-D3(BJ)": 0.11, "r²SCAN-D4": 0.45}, {"member": "Co(iPr-amd)2 (X = iPr-amd, N,N'-diisopropylacetamidinato)", "note": "In ωB97M-V the anion lies above the neutral and a free electron, so it's at best metastable. The double hybrid lies 0.81 eV outside the other functionals' range for this value. Either side may be wrong, as where one determinant describes a species badly. In the reference determinant of B2GP-PLYP-D3(BJ), Co(iPr-amd)2⁻ is a mixture of spins (⟨S²⟩ is 3.00, against 2.00 for a pure triplet), which makes B2GP-PLYP-D3(BJ) less sure. Its own record has more doubts.", "ωB97M-V": -0.13, "PBE0-D3(BJ)": -0.21, "r²SCAN-D4": 0.08, "B2GP-PLYP-D3(BJ)": -1.03}]}, {"quantity": "the peak of the total cross section for ionisation by electrons, in Å²", "methods_and_checks": ["The binary-encounter-Bethe (BEB) model, on PySCF's Hartree–Fock orbitals with its threshold moved to DFT's ionisation energy, or on G₀W₀'s levels from ωB97X-D3(BJ). Both have core potentials beyond Ne. On 1 measured peak cross section of a transition metal's compound, BEB on Hartree–Fock's levels is off by 0.30 Å² (2.0%), but that is too few to judge."], "members": [{"member": "CoCp2 (X = Cp)", "note": "The quartet of CoCp2 lies too close to its doublet to be sure of its spin.", "BEB on Hartree–Fock's levels": 23.8, "BEB on G₀W₀'s levels": 29.0}, {"member": "Co(MeCp)2 (X = MeCp, methylcyclopentadienyl)", "BEB on Hartree–Fock's levels": 28.7, "BEB on G₀W₀'s levels": 34.8}, {"member": "Co(EtCp)2 (X = EtCp, ethylcyclopentadienyl)", "BEB on Hartree–Fock's levels": 33.4, "BEB on G₀W₀'s levels": 40.6}, {"member": "CoH2 (X = H)", "BEB on Hartree–Fock's levels": 4.44, "BEB on G₀W₀'s levels": 4.78}, {"member": "CoMe2 (X = Me)", "BEB on Hartree–Fock's levels": 9.42, "BEB on G₀W₀'s levels": 10.2}, {"member": "CoF2 (X = F)", "BEB on Hartree–Fock's levels": 4.99, "BEB on G₀W₀'s levels": 5.96}, {"member": "CoCl2 (X = Cl)", "BEB on Hartree–Fock's levels": 8.89, "BEB on G₀W₀'s levels": 9.72}, {"member": "CoBr2 (X = Br)", "BEB on Hartree–Fock's levels": 10.6, "BEB on G₀W₀'s levels": 11.3}, {"member": "CoI2 (X = I)", "BEB on Hartree–Fock's levels": 13.1, "BEB on G₀W₀'s levels": 13.8}, {"member": "Co(NH2)2 (X = NH2, amido)", "BEB on Hartree–Fock's levels": 8.42, "BEB on G₀W₀'s levels": 10.0}, {"member": "Co(NMe2)2 (X = NMe2, dimethylamido)", "BEB on Hartree–Fock's levels": 18.6, "BEB on G₀W₀'s levels": 21.8}, {"member": "Co(OH)2 (X = OH, hydroxo)", "note": "Hartree–Fock settled in another electronic state than DFT's, so the sum on its levels is rougher than usual.", "BEB on Hartree–Fock's levels": 6.71, "BEB on G₀W₀'s levels": 7.87}, {"member": "Co(OMe)2 (X = OMe, methoxo)", "BEB on Hartree–Fock's levels": 11.6, "BEB on G₀W₀'s levels": 13.5}, {"member": "Co(O2CH)2 (X = O2CH, formato)", "note": "Hartree–Fock settled in another electronic state than DFT's, so the sum on its levels is rougher than usual.", "BEB on Hartree–Fock's levels": 11.0, "BEB on G₀W₀'s levels": 13.1}, {"member": "Co(OAc)2 (X = OAc, acetato)", "BEB on Hartree–Fock's levels": 15.8, "BEB on G₀W₀'s levels": 18.5}, {"member": "Co(acac)2 (X = acac, acetylacetonato)", "BEB on Hartree–Fock's levels": 29.6, "BEB on G₀W₀'s levels": 34.9}, {"member": "Co(iPr-amd)2 (X = iPr-amd, N,N'-diisopropylacetamidinato)", "BEB on Hartree–Fock's levels": 51.0, "BEB on G₀W₀'s levels": 59.6}], "agreement": {"BEB on G₀W₀'s levels against BEB on Hartree–Fock's levels": {"on_each_member's_sign": {"agree": 17, "disagree": 0}, "on_each_pair's_order": {"agree": 135, "disagree": 1}, "mean_difference": 2.9, "mean_absolute_difference_as_percent_of_the_mean_size": 17.0, "mean_absolute_difference_in_changes_between_members_as_percent_of_their_mean_size": 21.4}}}, {"quantity": "the mean static electronic polarisability, in Å³", "methods_and_checks": ["ωB97M-V without its VV10 term, in PySCF, with all electrons in x2c-TZVPPall and diffuse functions. The polarisability is the electronic part alone, from the dipole in small static fields. The check that follows covers only the members that are marked as within it. On 16 measured polarisabilities (of hydrides, halides, three metallocenes and OsO4), ωB97M-V is off by a mean of 0.31 Å³ (3.6%), which passes the limit of 6% that was set beforehand, as do its trends."], "members": [{"member": "CoCp2 (X = Cp)", "note": "The quartet of CoCp2 lies too close to its doublet to be sure of its spin.", "ωB97M-V": 18.7}, {"member": "Co(MeCp)2 (X = MeCp, methylcyclopentadienyl)", "ωB97M-V": 22.5}, {"member": "Co(EtCp)2 (X = EtCp, ethylcyclopentadienyl)", "ωB97M-V": 25.8}, {"member": "CoH2 (X = H)", "ωB97M-V": 4.86}, {"member": "CoMe2 (X = Me)", "ωB97M-V": 9.03}, {"member": "CoF2 (X = F)", "ωB97M-V": 3.31}, {"member": "CoCl2 (X = Cl)", "ωB97M-V": 8.24}, {"member": "CoBr2 (X = Br)", "ωB97M-V": 10.8}, {"member": "CoI2 (X = I)", "ωB97M-V": 15.3}, {"member": "Co(NH2)2 (X = NH2, amido)", "ωB97M-V": 7.57}, {"member": "Co(NMe2)2 (X = NMe2, dimethylamido)", "ωB97M-V": 16.6}, {"member": "Co(OH)2 (X = OH, hydroxo)", "ωB97M-V": 5.4}, {"member": "Co(OMe)2 (X = OMe, methoxo)", "ωB97M-V": 9.93}, {"member": "Co(O2CH)2 (X = O2CH, formato)", "ωB97M-V": 8.42}, {"member": "Co(OAc)2 (X = OAc, acetato)", "ωB97M-V": 12.3}, {"member": "Co(acac)2 (X = acac, acetylacetonato)", "ωB97M-V": 24.9}, {"member": "Co(iPr-amd)2 (X = iPr-amd, N,N'-diisopropylacetamidinato)", "ωB97M-V": 38.3}]}]}